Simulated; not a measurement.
{"formula": "RbNdW2O8", "space_group": "C2/c", "property": "Bader charges", "method": {"name": "r²SCAN, with Bader's analysis of the density", "program": "our DFT code", "known_error": "In our tests on ten compounds of lanthanides with 4f in the core, our DFT code's charge on the lanthanide was 0.03 to 0.08 e higher than VASP's, and no other element's differed by more."}, "notes": ["Sites are numbered by element in the order of the structure's list, and are given only where an element's atoms differ by 0.05 e or more.", "A Bader charge is not an oxidation state: in a salt it's usually smaller, and in an alloy it also counts how the atoms share the space.", "Our own script averages the atoms' charges, and gives any maximum of the density on a bond between two like atoms of a non-metal or metalloid to those atoms.", "The values leave out spin–orbit coupling.", "The remaining notes are on the crystal's structure and ground state.", "Nd is calculated as trivalent, with its 4f electrons held in the core, so their moment and levels are left out. Its PAW file is pslibrary's, regenerated with an added f projector that was set by agreement with VASP.", "The gap in r²SCAN is usually too narrow, but the 4f levels that are left out, above all Pr's and Tb's, can really lie inside a wide gap, and make the real one narrower still.", "The ground state's values with spin–orbit coupling are our DFT code's without it, plus the changes that VASP finds in r²SCAN, since our DFT code can't add it with our PAW files that hold 4f electrons in the core."], "structure": {"cell": {"a": 10.822, "b": 10.681, "c": 7.685, "beta": 130.58}, "sites": [["Rb", "4e", 0, 0.1974, 0.25], ["Nd", "4e", 0, 0.7729, 0.25], ["W", "8f", 0.1921, 0.4992, 0.7325], ["O", "8f", 0.0249, 0.3947, 0.9757], ["O", "8f", 0.132, 0.0751, 0.6926], ["O", "8f", 0.1869, 0.4302, 0.4366], ["O", "8f", 0.2326, 0.1563, 0.137]], "relaxed_in": "r²SCAN", "starting_structure": "a calculated one from the Materials Project"}, "values": {"mean_charges_e": {"Rb": 0.88, "Nd": 2.31, "W": 3.07, "O": -1.17}, "charges_of_unlike_sites_e": {"O1": -1.25, "O2": -1.12, "O3": -1.1, "O4": -1.19}, "mean_basin_volumes_Å3": {"Rb": 23.6, "Nd": 16.1, "W": 9.2, "O": 13.8}}, "ground_state": {"method": "r²SCAN", "program": "our DFT code", "energy_above_hull_meV_per_atom": 0, "magnetic_order_without_4f_moments": "none"}, "run_times": {"this_property": ["Our DFT code, r²SCAN single point with Bader charges (24 atoms, 5×5×5 k-mesh): 17 s on 16 vCPUs (AMD EPYC)."]}}